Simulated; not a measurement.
{"formula": "La3MnAlS7", "space_group": "P6_3", "property": "infrared spectrum", "method": {"name": "r²SCAN, from the harmonic vibrations at Γ and the Born charges, with those charges from Berry phases, and with the electronic permittivity in HSE06", "program": "dft", "known_error": "In our tests of r²SCAN on 200 measured infrared and Raman lines of 41 crystals, half of the frequencies were within 1.6% and nine in ten within 7%, soft ones worst, but no intensity was compared with a measurement; none of those tests was on a magnet."}, "notes": ["By symmetry, the optical modes are 12E2, seen in Raman spectra alone; 11A + 11E1, seen in both Raman and infrared spectra; and 12B, seen in neither.", "Only a few kinds of bond are examined in naming a mode's motion, so it may also stretch others.", "The lines are at their harmonic, transverse frequencies. Stability away from Γ wasn't calculated. Intensities are areas, averaged over directions and for a mole of the formula as it's written. A relative one has the largest as 100, and is null where symmetry forbids the line. Brackets give the direction of the field that is absorbed. Only the main shares of the kinetic energy are given.", "The remaining notes are on the crystal's structure and ground state.", "r²SCAN can choose the wrong magnetic order, or give one to a crystal that really has none."], "caution": "Some of these results are doubtful; see the notes after them.", "structure": {"cell": {"a": 10.261, "c": 6.064}, "sites": [["La", "6c", 0.1377, 0.3749, 0], ["Mn", "2a", 0, 0, 0.2813], ["Al", "2b", "1/3", "2/3", 0.4198], ["S", "2b", "1/3", "2/3", 0.7851], ["S", "6c", 0.0869, 0.2331, 0.5393], ["S", "6c", 0.1033, 0.5843, 0.2739]], "relaxed_in": "r²SCAN", "starting_structure": "a calculated one from the Materials Project"}, "values": {"infrared_active_lines": 22, "strongest_line_cm-1": 137, "its_intensity_km_per_mol": 944, "total_intensity_km_per_mol": 6371, "highest_polar_longitudinal_frequency_cm-1": 495, "lines": [{"frequency_cm-1": 53, "symmetry": "A (∥ c)", "relative_intensity": 3, "raman_active": true, "kinetic_energy": "La 77%, S 19%"}, {"frequency_cm-1": 74, "symmetry": "E1 (⊥ c)", "relative_intensity": 1, "raman_active": true, "kinetic_energy": "La 92%"}, {"frequency_cm-1": 74, "symmetry": "E2", "relative_intensity": null, "raman_active": true, "kinetic_energy": "La 92%"}, {"frequency_cm-1": 78, "symmetry": "A (∥ c)", "relative_intensity": 9, "raman_active": true, "kinetic_energy": "Mn 44%, S 31%, La 24%"}, {"frequency_cm-1": 82, "symmetry": "B", "relative_intensity": null, "raman_active": false, "kinetic_energy": "La 87%"}, {"frequency_cm-1": 84, "symmetry": "E2", "relative_intensity": null, "raman_active": true, "kinetic_energy": "La 75%, S 17%"}, {"frequency_cm-1": 87, "symmetry": "B", "relative_intensity": null, "raman_active": false, "kinetic_energy": "La 84%"}, {"frequency_cm-1": 92, "symmetry": "E1 (⊥ c)", "relative_intensity": 0, "raman_active": true, "kinetic_energy": "La 71%, Mn 21%"}, {"frequency_cm-1": 109, "symmetry": "E2", "relative_intensity": null, "raman_active": true, "kinetic_energy": "La 80%"}, {"frequency_cm-1": 123, "symmetry": "E2", "relative_intensity": null, "raman_active": true, "kinetic_energy": "Mn 82%", "motion": "stretches Mn–S"}, {"frequency_cm-1": 129, "symmetry": "E1 (⊥ c)", "relative_intensity": 0, "raman_active": true, "kinetic_energy": "S 52%, Mn 25%, La 15%"}, {"frequency_cm-1": 135, "symmetry": "B", "relative_intensity": null, "raman_active": false, "kinetic_energy": "La 91%"}, {"frequency_cm-1": 137, "symmetry": "A (∥ c)", "relative_intensity": 100, "raman_active": true, "kinetic_energy": "S 52%, Mn 43%", "motion": "stretches Mn–S"}, {"frequency_cm-1": 145, "symmetry": "E1 (⊥ c)", "relative_intensity": 89, "raman_active": true, "kinetic_energy": "S 52%, La 33%"}, {"frequency_cm-1": 150, "symmetry": "E2", "relative_intensity": null, "raman_active": true, "kinetic_energy": "S 54%, Al 25%, La 21%", "motion": "shifts AlS₄ groups"}, {"frequency_cm-1": 152, "symmetry": "A (∥ c)", "relative_intensity": 21, "raman_active": true, "kinetic_energy": "S 62%, La 28%", "motion": "shifts AlS₄ groups"}, {"frequency_cm-1": 157, "symmetry": "E1 (⊥ c)", "relative_intensity": 48, "raman_active": true, "kinetic_energy": "S 82%"}, {"frequency_cm-1": 168, "symmetry": "A (∥ c)", "relative_intensity": 11, "raman_active": true, "kinetic_energy": "La 89%"}, {"frequency_cm-1": 175, "symmetry": "B", "relative_intensity": null, "raman_active": false, "kinetic_energy": "S 74%"}, {"frequency_cm-1": 176, "symmetry": "E2", "relative_intensity": null, "raman_active": true, "kinetic_energy": "S 93%"}, {"frequency_cm-1": 182, "symmetry": "B", "relative_intensity": null, "raman_active": false, "kinetic_energy": "Mn 52%, S 40%"}, {"frequency_cm-1": 189, "symmetry": "E2", "relative_intensity": null, "raman_active": true, "kinetic_energy": "S 90%"}, {"frequency_cm-1": 192, "symmetry": "B", "relative_intensity": null, "raman_active": false, "kinetic_energy": "S 65%"}, {"frequency_cm-1": 195, "symmetry": "E1 (⊥ c)", "relative_intensity": 25, "raman_active": true, "kinetic_energy": "S 84%"}, {"frequency_cm-1": 198, "symmetry": "A (∥ c)", "relative_intensity": 2, "raman_active": true, "kinetic_energy": "S 85%", "motion": "turns AlS₄ groups"}, {"frequency_cm-1": 205, "symmetry": "E1 (⊥ c)", "relative_intensity": 94, "raman_active": true, "kinetic_energy": "S 73%, Mn 19%", "motion": "stretches Mn–S"}, {"frequency_cm-1": 210, "symmetry": "A (∥ c)", "relative_intensity": 0, "raman_active": true, "kinetic_energy": "S 94%"}, {"frequency_cm-1": 212, "symmetry": "E2", "relative_intensity": null, "raman_active": true, "kinetic_energy": "S 95%"}, {"frequency_cm-1": 216, "symmetry": "E2", "relative_intensity": null, "raman_active": true, "kinetic_energy": "S 94%"}, {"frequency_cm-1": 221, "symmetry": "E1 (⊥ c)", "relative_intensity": 17, "raman_active": true, "kinetic_energy": "S 89%"}, {"frequency_cm-1": 234, "symmetry": "B", "relative_intensity": null, "raman_active": false, "kinetic_energy": "S 98%"}, {"frequency_cm-1": 245, "symmetry": "B", "relative_intensity": null, "raman_active": false, "kinetic_energy": "S 77%, Mn 20%", "motion": "stretches Mn–S"}, {"frequency_cm-1": 248, "symmetry": "E1 (⊥ c)", "relative_intensity": 83, "raman_active": true, "kinetic_energy": "S 93%"}, {"frequency_cm-1": 253, "symmetry": "E2", "relative_intensity": null, "raman_active": true, "kinetic_energy": "S 94%"}, {"frequency_cm-1": 254, "symmetry": "B", "relative_intensity": null, "raman_active": false, "kinetic_energy": "S 98%"}, {"frequency_cm-1": 256, "symmetry": "A (∥ c)", "relative_intensity": 4, "raman_active": true, "kinetic_energy": "S 92%", "motion": "stretches Mn–S"}, {"frequency_cm-1": 271, "symmetry": "A (∥ c)", "relative_intensity": 20, "raman_active": true, "kinetic_energy": "S 87%"}, {"frequency_cm-1": 272, "symmetry": "E2", "relative_intensity": null, "raman_active": true, "kinetic_energy": "S 98%"}, {"frequency_cm-1": 282, "symmetry": "B", "relative_intensity": null, "raman_active": false, "kinetic_energy": "S 87%", "motion": "bends AlS₄ groups"}, {"frequency_cm-1": 295, "symmetry": "E1 (⊥ c)", "relative_intensity": 0, "raman_active": true, "kinetic_energy": "S 90%"}, {"frequency_cm-1": 352, "symmetry": "A (∥ c)", "relative_intensity": 2, "raman_active": true, "kinetic_energy": "S 99%", "motion": "stretches Al–S symmetrically"}, {"frequency_cm-1": 353, "symmetry": "B", "relative_intensity": null, "raman_active": false, "kinetic_energy": "S 99%", "motion": "stretches Al–S symmetrically"}, {"frequency_cm-1": 423, "symmetry": "E1 (⊥ c)", "relative_intensity": 91, "raman_active": true, "kinetic_energy": "Al 59%, S 41%", "motion": "stretches Al–S antisymmetrically"}, {"frequency_cm-1": 439, "symmetry": "E2", "relative_intensity": null, "raman_active": true, "kinetic_energy": "Al 59%, S 40%", "motion": "stretches Al–S antisymmetrically"}, {"frequency_cm-1": 475, "symmetry": "A (∥ c)", "relative_intensity": 54, "raman_active": true, "kinetic_energy": "Al 61%, S 39%", "motion": "stretches Al–S antisymmetrically"}, {"frequency_cm-1": 479, "symmetry": "B", "relative_intensity": null, "raman_active": false, "kinetic_energy": "Al 62%, S 38%", "motion": "stretches Al–S antisymmetrically"}]}, "ground_state": {"method": "r²SCAN", "program": "dft", "energy_above_hull_meV_per_atom": 0, "magnetic_order": "antiferromagnetic"}, "notes_on_the_results": {"notes": ["The field's k-mesh was a little too coarse. So HSE06's response is corrected by half of the change that PBEsol+U shows from that mesh to a converged one, since HSE06's electronic permittivity changed by about that share in our tests. Uncorrected, the mean electronic permittivity is 6.01. In our tests HSE06's electronic permittivity was 5% below the measured one in MnO, and 7 to 25% below PBEsol+U's in four oxides.", "The second strongest line, at 205 cm⁻¹, is 94% as strong as the strongest, so a small error could make them change places.", "The Born charges, as means over directions and each element's atoms, are 4.26 for La, 2.25 for Mn, 2.59 for Al and −2.52 for S. A line's dipole needn't follow from the mean Born charges, since their principal values run from 3.33 to 5.39 for La, from 1.93 to 2.89 for Mn and from −3.11 to −1.85 for S.", "The remaining notes are on the crystal's structure and ground state.", "Without a U, the gap in r²SCAN of a compound with moments on an open d shell can be several times too narrow."]}, "run_times": {"this_property": ["r²SCAN finite-difference Γ-point phonons with their ground state (24 atoms, 45 k-points, spin-polarised): 28 min on 16 vCPUs (AMD EPYC).", "r²SCAN single point with Berry-phase polarisation, 25 runs (24 atoms, 45 k-points, spin-polarised): 1.8 to 3.0 min each on 16 vCPUs, summing to 63 min.", "HSE06 single point (24 atoms, 12 k-points, spin-polarised): 76 s on 16 vCPUs (AMD EPYC).", "HSE06 DFPT permittivity and Born charges with their ground state (24 atoms, 12 k-points, spin-polarised): 23 min on 32 vCPUs (AMD EPYC).", "PBEsol+U single point (24 atoms, 36 k-points, spin-polarised): 33 s on 4 vCPUs (AMD EPYC).", "PBEsol+U single point (24 atoms, 96 k-points, spin-polarised): 32 s on 16 vCPUs (AMD EPYC).", "PBEsol+U single point with band energies, 3 runs (24 atoms, 96 k-points, spin-polarised): from 32 s (bands at 31 k-points) to 62 s (bands at 33 k-points) on 16 vCPUs, summing to 2.2 min.", "PBEsol+U DFPT permittivity and Born charges with their ground state, 2 runs (24 atoms, spin-polarised): 1.9 min (12 k-points) and 11 min (45 k-points, 96-point k-mesh for the field's response in a reduced basis) on 16 vCPUs.", "Together these used 41 vCPU-hours."]}}